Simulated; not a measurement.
{"formula": "Ag2PdCr2S6", "space_group": "C2/m", "property": "orbital make-up of the electronic states", "method": {"name": "r²SCAN, with Löwdin's projections of the states", "program": "our DFT code", "known_error": "In our tests on 61 crystals, our DFT code and VASP agreed within 0.05 eV on a centre and 1 point on a share nine times in ten, but another choice of orbitals often changes a share by 10 to 60% of itself, and typically moves a centre by 0.1 eV, or by 0.3 for an early metal's d and 0.7 for a metal's p."}, "notes": ["Our DFT code projects the states on free atoms' orbitals, made orthogonal by Löwdin's method, and our own script averages over energy, so counts and shares are approximate.", "A shell's centre is the mean energy of the middle 80% of its filled states, over all its element's atoms, and its marks are the means around their 10% and 90% points. Its count includes its share of the bonds, so a formally empty shell has one too.", "Energies are from the valence-band top, and states are counted down to −12 eV, or −17 for Cr 3d and S 3p. A shell may have gaps between its marks, so its centre is a mean and needn't be a level. Weight in a distant band can pull a mark far out, and the centre too.", "The shares of the highest filled and the lowest empty state are means over any states that are degenerate with them. Those within 0.3 eV can differ, since a flatter band nearby can outweigh that state.", "The rest of the states lies in shells that aren't named, such as most elements' outer s, or in no orbital, as between the atoms. Most metals' empty p shells aren't projected on, so their neighbours' counts and shares take in part of that weight.", "The remaining notes are on the crystal's structure and ground state.", "r²SCAN can choose the wrong magnetic order, or give one to a crystal that really has none."], "caution": "The crystal's structure or ground state is in some doubt; see the notes after the results.", "values": {"filled_shells": {"Ag 4d": {"electrons_per_atom": 9.8, "centre_eV": -3.55, "lower_mark_eV": -4.9, "upper_mark_eV": -2.3}, "Pd 4d": {"electrons_per_atom": 8.5, "centre_eV": -4.05, "lower_mark_eV": -5.7, "upper_mark_eV": -1.8}, "Cr 3d": {"electrons_per_atom": 4.7, "centre_eV": -2.09, "lower_mark_eV": -5.5, "upper_mark_eV": -0.6}, "S 3p": {"electrons_per_atom": 4.6, "centre_eV": -3.04, "lower_mark_eV": -5.6, "upper_mark_eV": -0.8}}, "shares_within_0.3_eV_of_the_valence_band_top_percent": {"S 3p": 73, "Cr 3d": 20, "Ag 4d": 2, "Pd 4d": 2, "the rest": 3}, "shares_within_0.3_eV_of_the_conduction_band_bottom_percent": {"S 3p": 52, "Pd 4d": 24, "Cr 3d": 11, "Ag 4d": 1, "the rest": 11}, "shares_of_the_highest_filled_state_percent": {"S 3p": 91, "Cr 3d": 4, "Ag 4d": 4, "the rest": 1}, "shares_of_the_lowest_empty_state_percent": {"S 3p": 36, "Pd 4d": 23, "Cr 3d": 19, "Ag 4d": 2, "the rest": 21}}, "structure": {"cell": {"a": 6.089, "b": 10.389, "c": 7.16, "beta": 96.99}, "sites": [["Ag", "4g", 0, 0.1507, 0], ["Pd", "2c", 0, 0, 0.5], ["Cr", "4h", 0, 0.3426, 0.5], ["S", "4i", 0.3542, 0, 0.6917], ["S", "8j", 0.1403, 0.1678, 0.3223]], "relaxed_in": "r²SCAN", "starting_structure": "a calculated one from the Alexandria database"}, "ground_state": {"method": "r²SCAN", "program": "our DFT code", "energy_above_hull_meV_per_atom": 52, "magnetic_order": "antiferromagnetic"}, "notes_on_the_results": {"notes": ["The remaining notes are on the crystal's structure and ground state.", "Without a U, the gap in r²SCAN of a compound with moments on an open d shell can be several times too narrow."]}, "run_times": {"this_property": ["Our DFT code, r²SCAN single point with density of states (22 atoms, 45 k-points, 490-point k-mesh for the density of states, spin-polarised): 2.4 min on 16 vCPUs (AMD EPYC)."]}}